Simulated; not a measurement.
{"formula": "ZnIrTaO6", "space_group": "P4_2nm", "property": "lattice thermal conductivity", "of": {"temperature_K": 600}, "method": {"name": "the phonons' Boltzmann equation with three-phonon, four-phonon and isotope scattering but none by spins, and wave-like tunnelling between branches, on forces from r²SCAN", "program": "The DFT code, phono3py 4.13 and FourPhonon 1.3, with our own scripts for the force constants (and the DFT code for the ground state's spin–orbit coupling)", "known_error": "In our test of r²SCAN near 300 K on 7 crystals with such strongly damped phonons, it was typically a factor of 1.4 from the measured value, and mostly too low. None of those was a metal or a magnet, or held hydrogen."}, "notes": ["The crystal is taken as perfectly ordered, and any mixing of its elements on one kind of site, as in a solid solution, would usually lower the conductivity, and greatly if their masses differ widely.", "The conductivity is a mean over directions, for the perfect lattice as it is at 0 K, whether or not that survives to this temperature.", "The force constants were fitted to the forces in 40 randomly displaced supercells, with Born charges found by perturbation theory with PBEsol+U, on the crystal as relaxed in that, with a U of 2.5 eV on Ir.", "The forces are those of the antiferromagnetic state that was calculated, at 0 K. Heat that the spins carry is left out, and so is their scattering of phonons. That scattering would lower the lattice's part, above all where the spins are disordered. In our test at 300 K, MnF₂, MnO and MnTe, and NiO and Fe₂O₃ with a U, came out at 0.7 to 1.4 times their measured conductivities, but Cr₂O₃ at 3.4 times.", "The strongest bonds set the cubic forces' share, which says little of a loosely held atom.", "The carriers' medians are weighted by the heat that each mode carries, and that of the free path needn't be the product of the other two. These medians follow whichever modes still carry the heat, so more scattering can raise them.", "Branches are counted from the lowest at each wavevector.", "The phonons' mesh has 405 wavevectors, and a listed mode's share of the heat is that of all its equivalent wavevectors together. The modes nearest Γ also stand for the longer waves that the mesh misses, so their shares, and those of the lowest frequencies, depend on the mesh.", "Tunnelling between branches is in the conductivity, and is left out of the shares of the heat and of the medians.", "The heat capacity and the diffusivity too are the vibrations' alone.", "Wavevectors q are in the reciprocal axes of the conventional cell.", "The values leave out spin–orbit coupling.", "The remaining notes are on the crystal's structure and ground state.", "The magnetic orders were compared without spin–orbit coupling, which is strong on Ir, and can change which is lowest.", "r²SCAN can choose the wrong magnetic order, or give one to a crystal that really has none."], "caution": "Some of these results are doubtful; see the notes after them.", "structure": {"cell": {"a": 4.644, "c": 9.282}, "sites": [["Zn", "2a", 0, 0, 0], ["Ir", "2a", 0, 0, 0.3325], ["Ta", "2a", 0, 0, 0.6649], ["O", "4c", 0.1905, 0.1905, 0.4996], ["O", "4c", 0.1996, 0.1996, 0.1742], ["O", "4c", 0.2091, 0.2091, 0.823]], "relaxed_in": "r²SCAN", "starting_structure": "a calculated one from the Alexandria database"}, "values": {"conductivity_W_per_m_K": 2.9, "conductivity_by_axis_W_per_m_K": {"a": 2.9, "b": 2.9, "c": 2.8}, "isotopically_pure_conductivity_W_per_m_K": 2.9, "conductivity_in_100_nm_grains_W_per_m_K": 2.4, "conductivity_by_axis_within_one_100_nm_grain_W_per_m_K": {"a": 2.5, "b": 2.5, "c": 2.2}, "frequency_below_which_heat_is_carried_in_100_nm_grains_cm-1": {"50%": 66, "90%": 230}, "percent_of_heat_by_the_lowest_three_branches_in_100_nm_grains": 61, "lattice_thermal_diffusivity_mm2_per_s": 0.83, "isochoric_heat_capacity_MJ_per_m3_K": 3.44, "heat_carriers": {"median_free_path_nm": null, "median_speed_km_per_s": 2.8, "median_lifetime_ps": null, "percent_of_heat_capacity_that_carries_half_the_heat": null}, "frequency_below_which_heat_is_carried_cm-1": {"50%": 60, "90%": 196}, "percent_of_heat_by_frequency_cm-1": {"0 to 50": 46, "50 to 100": 30, "100 to 150": 8, "150 to 200": 5, "200 to 250": 2, "250 to 300": 2, "300 to 350": 1, "over 350": 4}, "percent_of_heat_by_branch": {"1": 32, "2": 17, "3": 19, "4": 4, "5": 7, "6": 2, "7 to 54": 19}, "modes_that_carry_the_most_heat": [{"branch": 3, "at": "q = (1/9, 0, 0)", "equivalent_wavevectors": 4, "frequency_cm-1": 43, "speed_km_per_s": 5.3, "lifetime_ps": null, "percent_of_heat": null}, {"branch": 1, "at": "q = (1/9, 0, 0)", "equivalent_wavevectors": 4, "frequency_cm-1": 26, "speed_km_per_s": 3.1, "lifetime_ps": null, "percent_of_heat": null}, {"branch": 3, "at": "q = (1/9, 0, 1/5)", "equivalent_wavevectors": 8, "frequency_cm-1": 64, "speed_km_per_s": 5.7, "lifetime_ps": null, "percent_of_heat": null}, {"branch": 1, "at": "q = (1/9, 0, 1/5)", "equivalent_wavevectors": 8, "frequency_cm-1": 31, "speed_km_per_s": 2.8, "lifetime_ps": null, "percent_of_heat": null}, {"branch": 1, "at": "q = (1/9, 1/9, 1/5)", "equivalent_wavevectors": 8, "frequency_cm-1": 32, "speed_km_per_s": 2.5, "lifetime_ps": null, "percent_of_heat": null}, {"branch": 1, "at": "q = (0, 0, 1/5)", "equivalent_wavevectors": 2, "frequency_cm-1": 23, "speed_km_per_s": 3.1, "lifetime_ps": null, "percent_of_heat": null}, {"branch": 2, "at": "q = (0, 0, 1/5)", "equivalent_wavevectors": 2, "frequency_cm-1": 23, "speed_km_per_s": 3.1, "lifetime_ps": null, "percent_of_heat": null}, {"branch": 1, "at": "q = (1/9, 1/9, 0)", "equivalent_wavevectors": 4, "frequency_cm-1": 23, "speed_km_per_s": 2.0, "lifetime_ps": null, "percent_of_heat": null}], "heat_capacity_weighted_anharmonic_linewidth_percent_of_frequency": 5.5, "cubic_forces_at_classical_thermal_displacements_percent_of_harmonic": 21, "four_phonon_percent_of_heat_carrying_phonons_scattering": 13, "tunnelling_percent_of_conductivity": 23}, "ground_state": {"method": "r²SCAN", "program": "The DFT code, and the DFT code for spin–orbit coupling, in r²SCAN's locally collinear form", "energy_above_hull_meV_per_atom": 70, "magnetic_order": "antiferromagnetic"}, "notes_on_the_results": {"notes": ["In a piezoelectric crystal single modes' lifetimes are sensitive to the dynamical quadrupoles, which are left out. So the listed modes have no lifetimes or shares of the heat, and only the speed is given for the carriers.", "The conductivity would be 13% higher without four-phonon scattering, and unchanged in the relaxation-time approximation.", "Our own correction for the longest sound waves, which phono3py's mesh samples poorly, gives 13% of the conductivity.", "The grains' walls are taken to scatter every phonon. The conductivity in grains includes 0.66 W/(m K) of tunnelling, which was calculated again with the walls' scattering added to the modes' widths. The values by axis within one grain include tunnelling.", "Tunnelling isn't calculated again for the mean values without four-phonon scattering and with one isotope of each element, but is held at 0.66 W/(m K).", "By the fitted force constants, the lowest optical mode at Γ is 73 cm⁻¹, moving the atoms mostly perpendicular to c, with 63% of its kinetic energy on Ta, 21% on Ir and 10% on Zn; and the lowest mode of the waves that double the cell, at Z, is 52 cm⁻¹, moving the atoms mostly perpendicular to c, with 40% of its kinetic energy on Ta, 29% on Ir, 19% on Zn and 12% on O. A mode can be low because its atoms are heavy, so these shares needn't show which atom is held most loosely.", "At 600 K its phonons are strongly damped. Heat then also shifts their frequencies, which is left out, and can change the value by a third or more.", "A separate calculation of its harmonic spectrum, by frozen waves, found no imaginary mode at its own wavevectors.", "The remaining notes are on the crystal's structure and ground state.", "Without a U, the gap in r²SCAN of a compound with moments on an open d shell can be several times too narrow.", "By the formula's charges, its Ir has four 5d electrons, and in an octahedron spin–orbit coupling usually leaves such an ion with no moment (J = 0). So the real crystal may well have no moments on Ir, and no order of them. In our tests K₂OsBr₆ and Ba₂YIrO₆ kept their moments even with the coupling, though both are really non-magnetic (Warzanowski et al., doi:10.1103/PhysRevB.108.125120, 2023; and Hammerath et al., arXiv:1707.06027, 2017).", "The two runs' gaps are 0.36 eV with the coupling and 0.34 eV without it. The gap with the coupling is given as it stands, so its difference from the ground state's own gap includes the change of PAW data.", "With spin–orbit coupling, Ir's spin density can point many ways within each atom, and r²SCAN has no unique form for that. The run with it takes the locally collinear form, which follows the spin's direction at each point. The gap and Ir's spin can depend strongly on that choice, and on the code. The projected form, which is the DFT code's default and takes only the spin along one axis, tends to give narrower gaps, and the multicollinear form wider ones. None is known to be the most accurate."]}, "run_times": {"this_property": ["Drawing of randomly displaced supercells: 3 s on 4 vCPUs (Intel Xeon).", "r²SCAN single point, 42 runs (spin-polarised): from 2.1 min (108 atoms, 24 k-points) to 12 min (180 atoms, 16 k-points) on 16 vCPUs (Intel Xeon), summing to 4.0 h.", "r²SCAN single point, 2 runs (180 atoms, 48 k-points, spin-polarised): 11 to 17 min each on 32 vCPUs (Intel Xeon).", "PBEsol+U single point, 6 runs (36 atoms, 32 k-points, spin-polarised): 34 s to 1.7 min each on 4 vCPUs (Intel Xeon), summing to 5.7 min.", "PBEsol+U single point, 2 runs (36 atoms, spin-polarised): 22 s (100 k-points) and 25 s (128 k-points) on 16 vCPUs (Intel Xeon).", "PBEsol+U search for the lowest filling of the orbitals (36 atoms, 9 k-points, spin-polarised, light settings): 80 s on 4 vCPUs (Intel Xeon).", "PBEsol+U relaxation (36 atoms, 75 k-points, spin-polarised, 6 steps): 39 s on 16 vCPUs (Intel Xeon).", "PBEsol+U single point with band energies, 3 runs (36 atoms, 100 k-points, spin-polarised): from 26 s (bands at 7 k-points) to 47 s (bands at 35 k-points) on 16 vCPUs (Intel Xeon), summing to 2.0 min.", "PBEsol+U DFPT permittivity and Born charges with their ground state (36 atoms, 100 k-points, further k-points of its own for the field's response, spin-polarised): 3.1 min on 16 vCPUs (Intel Xeon).", "phono3py and FourPhonon, phonon Boltzmann transport with three-phonon scattering and randomly sampled four-phonon processes, after a fit of force constants to given forces (18 atoms, 405 three-phonon q-points): 2.7 min on 16 vCPUs (AMD EPYC).", "Together these used 81 vCPU-hours."]}}